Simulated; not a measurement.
{"formula": "LiCo5Se8", "space_group": "F-43m", "property": "relaxed structure and formation energy", "method": {"name": "r²SCAN", "program": "dft", "known_error": "On magnetic metals in our tests, it missed measured formation enthalpies by 0.08 eV per atom and volumes by 2% on average. Its competing phases and elements may have used any of our builds. Put on one zero, their energies agreed within 0.13 meV per atom in nine of ten, but about one magnetic run in fifty ended in another state."}, "notes": ["A learned potential took the relaxation's first steps, and DFT finished it. No distortion of lower symmetry was looked for, except any that an order of spins or orbitals brings, so the crystal may be unstable against one.", "The hull is built from a list of measured and predicted phases of these elements, in the same method. Most of those were relaxed by a learned potential and then loosely by DFT, which in a few left the potential's cell as it was.", "In our tests the cohesive energies of 22 transition metals missed by 0.4 eV per atom on average, and a compound carries its elements' errors in proportion.", "The states at the Fermi level are averaged over about 0.1 eV.", "A label such as Co1 counts that element's sites, in the structure's order.", "Our list of phases has no other structure of this formula, so none was compared.", "Without a U, r²SCAN can turn an insulating sulfide or selenide with moments into a metal, as r²SCAN did GaV₄S₈ in our tests, though most such metals had no gap in HSE06 either.", "r²SCAN can give a metal moments that are too large, or that the real one lacks, and can choose the wrong order."], "caution": "Some of these results are doubtful; see the notes after them.", "structure": {"cell": {"a": 10.033}, "sites": [["Li", "4a", 0, 0, 0], ["Co", "4c", 0.25, 0.25, 0.25], ["Co", "16e", 0.6269, 0.6269, 0.6269], ["Se", "16e", 0.3862, 0.3862, 0.3862], ["Se", "16e", 0.8603, 0.8603, 0.8603]], "relaxed_in": "r²SCAN", "before_relaxation": {"source": "a calculated one, made by putting other elements into a structure from the Materials Project or the Crystallography Open Database and relaxing it with the learned potential PET-OMat", "space_group": "F-43m", "cell": {"a": 10.022}, "sites": [["Li", "4a", 0, 0, 0], ["Co", "4c", 0.25, 0.25, 0.25], ["Co", "16e", 0.6265, 0.6265, 0.6265], ["Se", "16e", 0.3839, 0.3839, 0.3839], ["Se", "16e", 0.8601, 0.8601, 0.8601]]}}, "values": {"formation_energy_eV_per_atom": -0.437, "energy_above_hull_meV_per_atom": 18, "cohesive_energy_eV_per_atom": 3.68, "band_gap_eV": 0.0, "states_at_fermi_level_per_eV_per_atom": 0.31, "unenhanced_sommerfeld_coefficient_mJ_per_K2_per_mol_of_atoms": 0.72, "density_g_per_cm3": 6.14, "volume_Å3_per_atom": 18.04, "magnetic_order": "ferromagnetic", "kind_of_order_is_decided_in_this_method": true, "net_moment_μB_per_formula_unit": 2.02, "dimensions_of_bonding": 3, "is_polar": false, "nearest_neighbours_Å": {"Co–Se": 2.35, "Li–Se": 2.43}, "neighbours": {"Li": "4 Se at 2.43 Å [LiSe₄ tetrahedron]", "Co1": "4 Se at 2.37 Å [CoSe₄ tetrahedron]", "Co2": "6 Se (3 at 2.35 and 3 at 2.42 Å) [CoSe₆ octahedron, angles 84 to 96°]", "Se1": "4 Co (1 at 2.37 and 3 at 2.42 Å)", "Se2": "3 Co at 2.35 Å and 1 Li at 2.43 Å"}, "shortest_distances_of_other_pairs_Å": {"Co–Co": 3.49}, "lowest_mixture_of_other_formulas": [{"formula": "Co3Se4", "space_group": "Fd-3m", "share_of_atoms": 0.625, "formation_energy_eV_per_atom": -0.339, "structure_is_from": "the Materials Project"}, {"formula": "CoSe2", "space_group": "Pnnm", "share_of_atoms": 0.268, "formation_energy_eV_per_atom": -0.335, "structure_is_from": "the Materials Project"}, {"formula": "Li2Se", "space_group": "Fm-3m", "share_of_atoms": 0.107, "formation_energy_eV_per_atom": -1.429, "structure_is_from": "the Materials Project"}], "energy_above_that_mixture_meV_per_atom": 18}, "notes_on_the_results": {"notes": ["Through its 4 Se, Li shares corners with 12 Co. Through its 4 Se, Co1 shares corners with 12 Co (Co–Se–Co 121°). Through its 6 Se, Co2 shares edges with 6 Co, and corners with 3 Li and 3 Co (Co–Se–Co 121°).", "The formation energy is relative to bcc Li, ferromagnetic fcc Co (lower in r²SCAN than its usual form) and trigonal Se.", "The Co ions lie on a symmetry axis and, by a rough count from the net moment, may have their d level partly filled. Uniform strains that split it led to no clearly lower state, but no run started from a Jahn–Teller distortion that alternates from ion to ion. So r²SCAN could have missed a gap that needs such a distortion, or an order of the orbitals or charges."]}, "run_times": {"relaxation_and_ground_state": ["The learned potential PET-OMat, first guess at the structure, which DFT may not use (14 atoms): 10 s on 4 vCPUs (AMD EPYC).", "r²SCAN single point, 20 runs (14 atoms): from 15 s (5×5×5 k-mesh, light settings) to 64 s (4×4×4 k-mesh, spin-polarised, light settings) on 4 vCPUs (Intel Xeon), summing to 12 min.", "r²SCAN single point, 13 runs (spin-polarised): from 8 s (28 atoms, 64 k-points, light settings) to 81 s (56 atoms, 128 k-points) on 16 vCPUs, summing to 7.9 min.", "r²SCAN relaxation (14 atoms, 6×6×6 k-mesh, spin-polarised, 5 steps): 24 s on 16 vCPUs (Intel Xeon).", "r²SCAN single point with band energies, 2 runs (14 atoms, 8×8×8 k-mesh, spin-polarised): 14 s (bands at 13 k-points) and 48 s (bands at 45 k-points) on 16 vCPUs (Intel Xeon).", "Together these used 3.3 vCPU-hours."]}}